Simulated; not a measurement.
{"formula": "In4GaBi3", "space_group": "C2/m", "property": "orbital make-up of the electronic states", "method": {"name": "r²SCAN+rVV10, with Löwdin's projections of the states", "program": "our DFT code", "known_error": "In our tests on 61 crystals, our DFT code and VASP agreed within 0.05 eV on a centre and 1 point on a share nine times in ten, but another choice of orbitals often changes a share by 10 to 60% of itself, and typically moves a centre by 0.1 eV, or by 0.3 for an early metal's d and 0.7 for a metal's p."}, "notes": ["Our DFT code projects the states on free atoms' orbitals, made orthogonal by Löwdin's method, and our own script averages over energy, so counts and shares are approximate.", "A shell's centre is the mean energy of the middle 80% of its filled states, over all its element's atoms, and its marks are the means around their 10% and 90% points. Its count includes its share of the bonds, so a formally empty shell has one too.", "Energies are from the Fermi level, and states are counted down to −17 eV. A shell may have gaps between its marks, so its centre is a mean and needn't be a level. Weight in a distant band can pull a mark far out, and the centre too.", "Densities of states are of both spins, and are converged to about 5%, except beside narrow peaks and in dips. Those at the Fermi level are averaged over about 0.1 eV, so beside a steep edge they take in its tail.", "The rest of the states lies in shells that aren't named, such as most elements' outer s, or in no orbital, as between the atoms.", "These states are calculated without spin–orbit coupling, which would split Bi 6p and In 5p."], "caution": "The crystal's structure or ground state is in some doubt; see the notes after the results.", "values": {"filled_shells": {"In 5s": {"electrons_per_atom": 1.3, "centre_eV": -4.88, "lower_mark_eV": -8.1, "upper_mark_eV": -1.4}, "In 5p": {"electrons_per_atom": 1.7, "centre_eV": -3.6, "lower_mark_eV": null, "upper_mark_eV": -0.6}, "Ga 4s": {"electrons_per_atom": 1.3, "centre_eV": -5.66, "lower_mark_eV": -8.9, "upper_mark_eV": -1.6}, "Ga 4p": {"electrons_per_atom": 1.9, "centre_eV": -3.74, "lower_mark_eV": null, "upper_mark_eV": -0.7}, "Bi 6s": {"electrons_per_atom": 1.8, "centre_eV": -10.78, "lower_mark_eV": -12.6, "upper_mark_eV": -5.1}, "Bi 6p": {"electrons_per_atom": 3.0, "centre_eV": -2.78, "lower_mark_eV": -6.9, "upper_mark_eV": -0.6}}, "states_at_the_fermi_level_per_eV_per_atom": 0.43, "mean_states_per_eV_per_atom_in_ranges_from_the_fermi_level": {"−1.5 to 0 eV": 0.46, "−0.3 to 0 eV": 0.42, "0 to 0.3 eV": 0.48, "0 to 1.5 eV": 0.49}, "shares_at_the_fermi_level_percent": {"Bi 6p": 37, "In 5p": 36, "In 5s": 11, "Ga 4p": 7, "Bi 6s": 4, "Ga 4s": 3, "the rest": 3}, "states_at_the_fermi_level_per_eV_per_atom_of_its_element": {"In 5s": 0.092, "In 5p": 0.31, "Ga 4s": 0.11, "Ga 4p": 0.26, "Bi 6s": 0.042, "Bi 6p": 0.43}}, "structure": {"cell": {"a": 23.795, "b": 5.884, "c": 3.198, "beta": 89.81}, "sites": [["In", "4i", 0.1021, 0, 0.4671], ["In", "4i", 0.2328, 0, 0.229], ["Ga", "2a", 0, 0, 0], ["Bi", "2d", 0, 0.5, 0.5], ["Bi", "4i", 0.3625, 0, 0.4999]], "relaxed_in": "r²SCAN+rVV10", "starting_structure": "a calculated one from the Alexandria database"}, "ground_state": {"method": "r²SCAN+rVV10", "program": "our DFT code", "energy_above_hull_meV_per_atom": 91, "magnetic_order": "none"}, "notes_on_the_results": {"notes": ["Part of In 5p lies far down, among the s bands, which pull its lower mark down to −9.5 eV, so that isn't given as a value.", "Part of Ga 4p lies far down, among the s bands, which pull its lower mark down to −9.6 eV, so that isn't given as a value.", "Within 1.5 eV of the Fermi level the density of states, per eV and atom and averaged over about 0.1 eV, is highest (0.57) at +1.40 eV. Within 1.5 eV of the Fermi level it is lowest (0.41) at −0.20 eV.", "The remaining notes are on the crystal's structure and ground state.", "The crystal's relaxation moved far from the starting structure."]}, "run_times": {"this_property": ["Our DFT code, r²SCAN+rVV10 single point with density of states (8 atoms, 396 k-points, 3,024-point k-mesh for the density of states): 93 s on 16 vCPUs (Intel Xeon)."]}}